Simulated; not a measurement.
{"formula": "GdScO3", "space_group": "R-3c", "property": "magnetocrystalline anisotropy and orbital moments", "method": {"name": "r²SCAN with spin–orbit coupling, in the projected form, by second variation, and then self-consistently", "program": "dft", "known_error": "On insulators of Gd and Eu in our tests, the results that passed our checks missed the measured anisotropy by up to 0.4 meV for each such atom. r²SCAN has no unique form for spins that can tilt. On 60 random magnets with small cells, in the DFT code but with older PAW data and coarser k-meshes, the spin–orbit part in its multicollinear form, which we trust less, differed from the projected form's by a median of 21%, and had the other sign for 6."}, "notes": ["In the calculated order, spins are opposed in all of the Gd–Gd pairs at 3.98 Å and in none at 5.59 Å. The real crystal's pattern can be another.", "A half-filled f shell has next to no orbital moment, so its own anisotropy is small. In our tests on gadolinium and on compounds of it and of europium, the results that passed our checks missed the measured anisotropy by up to 0.4 meV for each such atom in insulators, in r²SCAN, and by up to 1.8 in metals, in PBEsol.", "The anisotropy is for 0 K, and includes the dipolar energy. We haven't tested the orbital moments against measurements.", "The remaining notes are on the crystal's structure and ground state.", "The gap in r²SCAN is typically 20 to 30% too narrow, by our tests.", "r²SCAN can choose the wrong magnetic order, or give one to a crystal that really has none."], "caution": "Some of these results are doubtful; see the notes after them.", "structure": {"cell": {"a": 5.67, "c": 13.604}, "sites": [["Gd", "6a", 0, 0, 0.25], ["Sc", "6b", 0, 0, 0], ["O", "18e", 0.3932, 0, 0.25]], "relaxed_in": "r²SCAN", "starting_structure": "a calculated one from the Open Quantum Materials Database"}, "values": {"anisotropy_constant_MJ_per_m3": 0.21, "anisotropy_energy_meV_per_magnetic_atom": 0.082, "easy_axis": "c", "direction_is_clear_of_the_known_error": false, "orbital_moments_μB": {"spins along c": {"Gd": 0.014}, "spins along a": {"Gd": 0.015}}}, "ground_state": {"method": "r²SCAN", "program": "dft", "energy_above_hull_meV_per_atom": 76, "magnetic_order": "antiferromagnetic"}, "notes_on_the_results": {"notes": ["Spin–orbit coupling is added to the collinear state by second variation, and then self-consistently. In r²SCAN the spin moments within atomic spheres are Gd ±6.84 μB. Without spin–orbit coupling, and on a rough k-mesh, the gap is about 4.2 eV. With the coupling, the narrowest in the self-consistent runs is 4.03 eV.", "The easy axis comes out as c. Spins at right angles to it, along a, cost 0.082 meV per magnetic atom more, so K = 0.209 MJ/m³, to within about 0.002 from the k-points and their smearing. K is less than semilocal functionals can miss by for half-filled f shells, so which direction is easier isn't settled.", "In meV per magnetic atom, the energy along a less that along c is made of +0.087 from spin–orbit coupling in second variation, −0.004 from making it self-consistent and +0.000 from the dipolar fields between the atoms (without a sample's shape). Half the change in each element's spin–orbit energy is Gd +0.041, Sc −0.002, O +0.007. That splits what two elements cause together equally between them, and would add up to the first part if second order were exact. Here the shares add up to +0.046, which is far from it, so they are at best a rough guide to which element causes the anisotropy.", "Orbital moments are means over a site's atoms, projected on orthogonalised (Löwdin) atomic orbitals, in second variation, and positive where parallel to the atom's spin.", "The dipolar part is summed over the spin density of the run without spin–orbit coupling. It leaves out each atom's field on itself, taking an atom to be all the points that lie nearest to it. With touching spheres as the atoms, it would be +0.004 meV per magnetic atom, in place of +0.000.", "In its projected form, r²SCAN sees the spin density only along the direction that is being tested, so a tilt of the spins away from that direction has no exchange field.", "The finest k-mesh has 512 points, with a smearing of 0.05 eV. The directions are compared by their free energies at that smearing. The PAW data and the cutoff, of 594 eV, are the defaults of the DFT code.", "The remaining notes are on the crystal's structure and ground state.", "The crystal lies 76 meV per atom above another structure of this formula, a measured one (COD 1539552) in space group Pnma."]}, "run_times": {"this_property": ["r²SCAN single point (10 atoms, 4×4×4 k-mesh, spin-polarised): 9 s on 8 vCPUs (Intel Xeon).", "NumPy and SciPy, dipolar sum over the spin density: 5 s on 8 vCPUs (Intel Xeon).", "r²SCAN single point with force-theorem magnetic anisotropy, continued from the converged state (10 atoms, 4×4×4 k-mesh, 8×8×8 k-mesh for the non-self-consistent bands, spin-polarised): 51 s on 8 vCPUs (Intel Xeon).", "r²SCAN+SOC single point, 2 runs (10 atoms, 8×8×8 k-mesh, non-collinear): 78 s to 3.0 min each on 8 vCPUs (Intel Xeon).", "Together these used 43 vCPU-minutes."]}}